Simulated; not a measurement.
{"formula": "FeRuPt6", "space_group": "C2/m", "property": "Mössbauer parameters", "of": {"nucleus": "99Ru"}, "method": {"name": "r²SCAN", "program": "dft", "known_error": "In our tests its isomer shifts missed 11 measured ones by 0.06 mm/s on average, of a range of 1.9."}, "notes": ["The parameters are for atoms at rest. Velocities are for the γ ray of 89.4 keV. The coupling is eQVzz, for the excited level's tabulated quadrupole moment Q of +231 mb (Stone, IAEA, INDC(NDS)-0833, 2021).", "The hyperfine field rests on the calculated magnetic order, leaves out its orbital and dipolar parts, which can be as large, and isn't given as a value. In our tests on two oxides, with parallel spins, it was 0.9 and 2.9 times the measured one.", "The isomer shift is against Ru metal, from the density at the nucleus by a straight line that is fitted to the measured shifts of 11 sites. Four of those are complex ions, which we calculated in salts of our own choice. We haven't compared this nucleus's calculated couplings with measured ones.", "Spin–orbit coupling is left out, which can move the gradients at and beside Pt. In our tests it moved some heavy elements' by next to nothing, and Bi's in Bi₂Se₃ by over half.", "The gradients are those of the magnetic state, whose order, uneven filling of the orbitals or slight distortion can give a site a gradient or an asymmetry that the structure's symmetry forbids.", "The remaining notes are on the crystal's structure and ground state.", "r²SCAN puts the magnetic metals Cr, Fe and Co too low in energy beside many of their compounds, so one that has been made can seem unstable, most of all where that element is among its competing phases.", "The magnetic orders were compared without spin–orbit coupling, which is strong on Ru, and can change which is lowest.", "r²SCAN can give a metal moments that are too large, or that the real one lacks, and can choose the wrong order."], "values": {"sites": {"Ru": {"isomer_shift_mm_per_s": -0.4, "quadrupole_coupling_mm_per_s": 0.24, "Vzz_1e21_V_per_m2": 3.06, "asymmetry": 0.63, "Vzz_axis": "at 48° to its shortest bond (to Pt)", "contact_hyperfine_field_T": null}}}, "structure": {"cell": {"a": 8.76, "b": 3.895, "c": 7.747, "beta": 116.26}, "sites": [["Fe", "2a", 0, 0, 0], ["Ru", "2c", 0, 0, 0.5], ["Pt", "4i", 0.2486, 0, 0.3734], ["Pt", "4i", 0.2467, 0, 0.8742], ["Pt", "4i", 0.4998, 0, 0.7546]], "relaxed_in": "r²SCAN", "starting_structure": "a calculated one from the Alexandria database"}, "ground_state": {"method": "r²SCAN", "program": "dft", "energy_above_hull_meV_per_atom": 63, "magnetic_order": "antiferromagnetic"}, "notes_on_the_results": {"notes": ["At Ru the calculation gives a contact hyperfine field of size 23.5 T.", "By Löwdin's projections, Ru's d orbitals hold 7.16 electrons, and dxy + dx²−y² − (dxz + dyz)/2 − dz² is +0.10, with z along the axis of Vzz. These counts move charge from anions to cations, so they compare only between sites with like neighbours, and to about 0.03 electron. A positive imbalance makes Vzz more positive, but uneven p orbitals, which aren't counted, often outweigh it."]}, "run_times": {"this_property": ["r²SCAN single point with electric field gradients, 2 runs (16 atoms, spin-polarised): 1.9 min (462 k-points) and 2.8 min (840 k-points) on 16 vCPUs (AMD EPYC).", "r²SCAN single point (16 atoms, 480 k-points, spin-polarised): 2.6 min on 16 vCPUs (AMD EPYC).", "Together these used 2.0 vCPU-hours."]}}